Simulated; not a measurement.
{"formula": "YZrCo8B2", "space_group": "Cmmm", "property": "relaxed structure and formation energy", "method": {"name": "r²SCAN", "program": "dft", "known_error": "On magnetic metals in our tests, it missed measured formation enthalpies by 0.08 eV per atom and volumes by 2% on average. Its competing phases and elements may have used any of our builds. Put on one zero, their energies agreed within 0.13 meV per atom in nine of ten, but about one magnetic run in fifty ended in another state."}, "notes": ["A learned potential took the relaxation's first steps, and DFT finished it. No distortion of lower symmetry was looked for, except any that an order of spins or orbitals brings, so the crystal may be unstable against one.", "The hull is built from a list of measured and predicted phases of these elements, in the same method. Most of those were relaxed by a learned potential and then loosely by DFT, which in a few left the potential's cell as it was.", "In our tests the cohesive energies of 22 transition metals missed by 0.4 eV per atom on average, and a compound carries its elements' errors in proportion.", "The states at the Fermi level are averaged over about 0.1 eV.", "A label such as Co1 counts that element's sites, in the structure's order.", "Our list of phases has no other structure of this formula, so none was compared.", "r²SCAN puts the magnetic metals Cr, Fe and Co too low in energy beside many of their compounds, so one that has been made can seem unstable, most of all where that element is among its competing phases. In our tests, the formation energies of CoSb, Co₂P, Zr₂Co, HfCo₂, FeGe, FeSi and Cr₃Si lay about 0.1 to 0.2 eV per atom above measured ones, but those of Pt's alloys with Cr or Fe (CrPt₃, FePt, FePt₃ and Fe₃Pt) lay about as far below.", "r²SCAN can give a metal moments that are too large, or that the real one lacks, and can choose the wrong order."], "values": {"formation_energy_eV_per_atom": -0.228, "energy_above_hull_meV_per_atom": 91, "cohesive_energy_eV_per_atom": 5.23, "band_gap_eV": 0.0, "states_at_fermi_level_per_eV_per_atom": 0.8, "unenhanced_sommerfeld_coefficient_mJ_per_K2_per_mol_of_atoms": 1.88, "density_g_per_cm3": 7.76, "volume_Å3_per_atom": 12.01, "magnetic_order": "antiferromagnetic", "kind_of_order_is_decided_in_this_method": true, "net_moment_μB_per_formula_unit": 0.0, "dimensions_of_bonding": 3, "is_polar": false, "nearest_neighbours_Å": {"Co–B": 2.03, "Co–Co": 2.39, "Y–Co": 2.79, "Zr–B": 2.81}, "neighbours": {"Y": "18 Co at 2.79 to 3.16 Å and 2 Zr at 3.40 Å", "Zr": "6 B (2 at 2.81 and 4 at 2.88 Å), 12 Co (8 at 2.84 and 4 at 2.92 Å) and 2 Y at 3.40 Å", "Co1": "9 Co (6 at 2.39 to 2.43 and 3 at 2.85 to 2.86 Å) and 3 Y (1 at 2.79 and 2 at 2.89 Å)", "Co2": "2 B at 2.04 Å (87° apart), 6 Co (2 at 2.39 and 4 at 2.45 Å), 2 Zr at 2.92 Å and 2 Y at 3.16 Å [1 more Co at 2.96 Å]", "Co3": "2 B at 2.03 Å (90° apart), 6 Co (2 at 2.43, 2 at 2.45 and 2 at 2.51 Å), 2 Zr at 2.84 Å and 2 Y at 3.14 Å [1 more Co at 2.87 Å]", "B": "6 Co (4 at 2.03 and 2 at 2.04 Å) and 3 Zr (1 at 2.81 and 2 at 2.88 Å)"}, "lowest_mixture_of_other_formulas": [{"formula": "YCo11", "space_group": "I4_1/amd", "share_of_atoms": 0.64, "formation_energy_eV_per_atom": -0.06, "structure_is_from": "our own calculations"}, {"formula": "ZrB2", "space_group": "P6/mmm", "share_of_atoms": 0.25, "formation_energy_eV_per_atom": -1.063, "structure_is_from": "the Materials Project"}, {"formula": "Y3Co8", "space_group": "Im-3m", "share_of_atoms": 0.11, "formation_energy_eV_per_atom": -0.14, "structure_is_by_analogy": true}], "energy_above_that_mixture_meV_per_atom": 91}, "structure": {"cell": {"a": 5.025, "b": 8.43, "c": 6.802}, "sites": [["Y", "2a", 0, 0, 0], ["Zr", "2d", 0, 0, 0.5], ["Co", "4i", 0, 0.3311, 0], ["Co", "4l", 0, 0.5, 0.2825], ["Co", "8m", 0.25, 0.25, 0.2892], ["B", "4j", 0, 0.3328, 0.5]], "relaxed_in": "r²SCAN", "before_relaxation": {"source": "a calculated one, made by putting other elements into a structure from the Materials Project or the Crystallography Open Database and relaxing it with the learned potential PET-OMat", "space_group": "Cmmm", "cell": {"a": 4.944, "b": 8.473, "c": 6.847}, "sites": [["Y", "2a", 0, 0, 0], ["Zr", "2d", 0, 0, 0.5], ["Co", "4i", 0, 0.3444, 0], ["Co", "4l", 0, 0.5, 0.2961], ["Co", "8m", 0.25, 0.25, 0.2865], ["B", "4j", 0, 0.3283, 0.5]]}}, "notes_on_the_results": {"notes": ["The formation energy is relative to hcp Y (ferromagnetic in r²SCAN, unlike the real metal; the moments lower that metal by about 40 meV per Y atom), ω-Zr (lower in r²SCAN than its usual form), ferromagnetic fcc Co (lower in r²SCAN than its usual form) and α-rhombohedral B."]}, "run_times": {"relaxation_and_ground_state": ["r²SCAN single point, 26 runs: from 9 s (12 atoms, 320 k-points, light settings) to 4.6 min (24 atoms, 192 k-points, spin-polarised, light settings) on 4 vCPUs, summing to 48 min.", "r²SCAN single point, 3 runs (spin-polarised, light settings): from 6 s (12 atoms, 320 k-points) to 32 s (24 atoms, 160 k-points) on 16 vCPUs, summing to 57 s.", "r²SCAN single point (24 atoms, 192 k-points, spin-polarised, light settings): 4 s on one H100 GPU.", "r²SCAN relaxation, 3 runs (spin-polarised): from 35 s (12 atoms, 288 k-points, 10 steps) to 2.4 min (48 atoms, 72 k-points, 10 steps) on 16 vCPUs, summing to 3.6 min.", "r²SCAN relaxation, 2 runs (spin-polarised): 4.8 min (24 atoms, 144 k-points, 11 steps) and 7.4 min (12 atoms, 288 k-points, 9 steps) on 4 vCPUs (Intel Xeon).", "r²SCAN relaxation, 3 runs (spin-polarised): from 5 s (12 atoms, 672 k-points, 4 steps) to 10 s (48 atoms, 168 k-points, 3 steps) on one H100 GPU, summing to 20 s.", "r²SCAN single point, 2 runs (spin-polarised, light settings): 2.2 min (12 atoms, 320 k-points) and 5.7 min (24 atoms, 192 k-points) on 16 vCPUs (AMD EPYC).", "r²SCAN single point (24 atoms, 192 k-points, spin-polarised, light settings): 5.6 min on 4 vCPUs (Intel Xeon 6975P-C).", "r²SCAN single point, with its SCF unconverged (24 atoms, 192 k-points, spin-polarised, light settings): 10 min on 4 vCPUs (Intel Xeon 6975P-C).", "r²SCAN relaxation (24 atoms, 144 k-points, spin-polarised, 10 steps): 8.2 min on 16 vCPUs (Intel Xeon 6975P-C).", "r²SCAN single point with band energies (24 atoms, 336 k-points, bands at 154 k-points, spin-polarised): 73 s on 16 vCPUs (AMD EPYC).", "Together these used 11 vCPU-hours and 24 s of an H100."]}}